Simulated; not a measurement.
{"formula": "InSb3Se6", "space_group": "P2_1/m", "property": "band gap", "method": {"name": "HSE06, without phonons or spin–orbit coupling, but for the values that name the coupling", "program": "dft"}, "notes": ["The change that spin–orbit coupling makes to the gap is from HSE06 made self-consistent with it.", "Coordinates of k are in the reciprocal axes of the conventional cell."], "caution": "The crystal's structure or ground state is in some doubt; see the notes after the results.", "values": {"band_gap_eV": 0.64, "gap_type": "direct", "valence_top_at": "zone-boundary point k = (0.5, 0, 0)", "conduction_bottom_at": "zone-boundary point k = (0.5, 0, 0)", "least_direct_gap_eV": 0.64, "band_gap_with_spin_orbit_eV": 0.6, "least_direct_gap_with_spin_orbit_eV": 0.6}, "structure": {"cell": {"a": 9.44, "b": 3.988, "c": 14.643, "beta": 89.5}, "sites": [["In", "2e", 0.1462, 0.25, 0.4466], ["Sb", "2e", 0.3278, 0.25, 0.9621], ["Sb", "2e", 0.5105, 0.25, 0.6373], ["Sb", "2e", 0.9738, 0.25, 0.2013], ["Se", "2e", 0.0237, 0.25, 0.6136], ["Se", "2e", -0.038, 0.25, -0.0893], ["Se", "2e", 0.3213, 0.25, 0.2976], ["Se", "2e", 0.5911, 0.25, 0.9097], ["Se", "2e", 0.6615, 0.25, 0.4854], ["Se", "2e", 0.6984, 0.25, 0.1831]], "relaxed_in": "r²SCAN+rVV10", "starting_structure": "a calculated one from the Alexandria database"}, "ground_state": {"method": "r²SCAN+rVV10", "program": "dft", "energy_above_hull_meV_per_atom": 12, "band_gap_eV": 0.38, "band_gap_with_spin_orbit_eV": 0.34, "magnetic_order": "none"}, "notes_on_the_results": {"notes": ["The coupling changes the ground state's gap, and its direct gaps on average, by so little that the bands are taken not to be inverted by it.", "The remaining notes are on the crystal's structure and ground state.", "The crystal's relaxation moved far from the starting structure.", "The ground state's band edges weren't searched for again with spin–orbit coupling, so its gap with that may be too wide."], "on_the_method": {"known_error": "In our tests on 27 semiconductors to which it gave under 1 eV, HSE06 missed the measured gap by 0.2 eV on average."}}, "run_times": {"this_property": ["HSE06 single point with band energies (20 atoms, 30 k-points, bands at 4 k-points): 40 s on 32 vCPUs (AMD EPYC).", "HSE06 single point with band energies, 2 runs (20 atoms): 49 s (10 k-points, bands at 4 k-points) and 59 s (18 k-points, bands at 5 k-points) on 16 vCPUs (AMD EPYC).", "HSE06+SOC single point with band energies (20 atoms, 18 k-points, bands at 1 k-point): 12 min on 8 vCPUs (AMD EPYC).", "Together these used 2.5 vCPU-hours."]}}